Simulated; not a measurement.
{"formula": "Cs3RbNa2As2", "space_group": "P3m1", "property": "electric field gradients and quadrupole couplings", "method": {"name": "r²SCAN+rVV10", "program": "dft", "known_error": "In our tests on 74 crystals, 83 quadrupole couplings of various elements lay typically 10% from the measured ones, and within 25% four times in five, though small ones can be far off."}, "notes": ["The gradients are for atoms at rest. Vzz is the tensor's principal value of largest size. A coupling is the size of eQVzz/h, for the isotope's tabulated quadrupole moment Q (Stone, IAEA, INDC(NDS)-0833, 2021). A site's number counts its element's sites in the structure's order."], "caution": "The crystal's structure or ground state is in some doubt; see the notes after the results.", "values": {"sites": {"Cs1": {"Vzz_1e21_V_per_m2": -3.38, "asymmetry": 0.0, "isotope": "133Cs", "quadrupole_coupling_size_MHz": 0.28, "highest_NQR_line_MHz": 0.06}, "Cs2": {"Vzz_1e21_V_per_m2": -0.93, "asymmetry": 0.0, "isotope": "133Cs", "quadrupole_coupling_size_MHz": 0.077, "highest_NQR_line_MHz": 0.017}, "Cs3": {"Vzz_1e21_V_per_m2": -1.25, "asymmetry": 0.0, "isotope": "133Cs", "quadrupole_coupling_size_MHz": 0.104, "highest_NQR_line_MHz": 0.022}, "Rb": {"Vzz_1e21_V_per_m2": 0.0}, "Na1": {"Vzz_1e21_V_per_m2": 1.99, "asymmetry": 0.0, "isotope": "23Na", "quadrupole_coupling_size_MHz": 5.02, "highest_NQR_line_MHz": 2.51}, "Na2": {"Vzz_1e21_V_per_m2": 1.95, "asymmetry": 0.0, "isotope": "23Na", "quadrupole_coupling_size_MHz": 4.91, "highest_NQR_line_MHz": 2.45}, "As1": {"Vzz_1e21_V_per_m2": -1.3, "asymmetry": 0.0, "Vzz_axis": "along c", "isotope": "75As", "quadrupole_coupling_size_MHz": 9.79, "highest_NQR_line_MHz": 4.9}, "As2": {"Vzz_1e21_V_per_m2": 0.152, "asymmetry": 0.0, "Vzz_axis": "along c", "isotope": "75As", "quadrupole_coupling_size_MHz": 1.14, "highest_NQR_line_MHz": 0.572}}}, "structure": {"cell": {"a": 5.422, "c": 11.96}, "sites": [["Cs", "1a", 0, 0, 0], ["Cs", "1a", 0, 0, 0.3247], ["Cs", "1b", "1/3", "2/3", 0.5092], ["Rb", "1b", "1/3", "2/3", 0.8273], ["Na", "1c", "2/3", "1/3", 0.1608], ["Na", "1c", "2/3", "1/3", 0.6763], ["As", "1a", 0, 0, 0.6745], ["As", "1b", "1/3", "2/3", 0.1616]], "relaxed_in": "r²SCAN+rVV10", "starting_structure": "a calculated one from the Open Quantum Materials Database"}, "ground_state": {"method": "r²SCAN+rVV10", "program": "dft", "energy_above_hull_meV_per_atom": 3, "magnetic_order": "none"}, "notes_on_the_results": {"notes": ["By Löwdin's projections, As1's p orbital along the axis of Vzz holds 1.43 electrons, and the two across it 1.45 each on average; As2's p orbital along the axis of Vzz holds 1.38 electrons, and the two across it 1.37 each on average. These counts move charge from anions to cations, so they compare only between sites with like neighbours, and to about 0.03 electron. In our tests an imbalance of under 0.2 electron followed the gradient poorly.", "At Rb, Vzz is under 0.005 in size, and is counted as zero.", "The remaining notes are on the crystal's structure and ground state.", "The crystal's strongest bonds, judged by their lengths, formed layers before its relaxation, and now form a three-dimensional network.", "At its size, the gap in r²SCAN+rVV10 is typically 20 to 40% too narrow, by our tests, and can be under half the real one."]}, "run_times": {"this_property": ["r²SCAN+rVV10 single point with electric field gradients (8 atoms, 196 k-points): 12 s on 4 vCPUs (AMD EPYC).", "r²SCAN+rVV10 single point (8 atoms, 196 k-points): 16 s on 4 vCPUs (AMD EPYC).", "Together these used 1.9 vCPU-minutes."]}}